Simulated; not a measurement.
{"formula": "Rb3HgMn2Cl9", "space_group": "P-3m1", "property": "Bader charges", "method": {"name": "r²SCAN+U+rVV10 (U = 1.7 eV on Mn), with Bader's analysis of the density", "program": "our DFT code", "known_error": "In our tests on over 100 crystals, our DFT code's and VASP's mean charges of an element differed by 0.01 e in the median, and by about 0.3 e at most, in perchlorates, where our DFT code's match a calculation with all the electrons."}, "notes": ["Sites are numbered by element in the order of the structure's list, and are given only where an element's atoms differ by 0.05 e or more.", "A Bader charge is not an oxidation state: in a salt it's usually smaller, and in an alloy it also counts how the atoms share the space.", "Our own script averages the atoms' charges, and gives any maximum of the density on a bond between two like atoms of a non-metal or metalloid to those atoms.", "The values leave out spin–orbit coupling.", "The remaining notes are on the crystal's structure and ground state.", "In our tests on five chlorides and bromides, the gap in r²SCAN with a U was up to 1.5 eV too narrow.", "r²SCAN+U+rVV10 can choose the wrong magnetic order, or give one to a crystal that really has none."], "structure": {"cell": {"a": 7.213, "c": 8.847}, "sites": [["Rb", "1a", 0, 0, 0], ["Rb", "2d", "1/3", "2/3", 0.3351], ["Hg", "1b", 0, 0, 0.5], ["Mn", "2d", "1/3", "2/3", 0.8402], ["Cl", "3e", 0.5, 0, 0], ["Cl", "6i", 0.1711, 0.8289, 0.6738]], "relaxed_in": "r²SCAN+U+rVV10 (U = 1.7 eV on Mn)", "starting_structure": "a calculated one from the Alexandria database"}, "values": {"mean_charges_e": {"Rb": 0.89, "Hg": 0.97, "Mn": 1.47, "Cl": -0.73}, "charges_of_unlike_sites_e": {"Cl1": -0.78, "Cl2": -0.7}, "mean_basin_volumes_Å3": {"Rb": 28.6, "Hg": 18.7, "Mn": 10.9, "Cl": 30.3}}, "ground_state": {"method": "r²SCAN+U+rVV10", "program": "our DFT code", "energy_above_hull_meV_per_atom": 16, "magnetic_order": "antiferromagnetic"}, "run_times": {"this_property": ["Our DFT code, r²SCAN+U+rVV10 single point with Bader charges (15 atoms, 5×5×5 k-mesh, spin-polarised): 48 s on 16 vCPUs (Intel Xeon)."]}}